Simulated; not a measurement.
{"formula": "Sr2AgSn", "space_group": "P4/mmm", "property": "electric field gradients and quadrupole couplings", "method": {"name": "r²SCAN", "program": "dft", "known_error": "In our tests on 74 crystals, 83 quadrupole couplings of various elements lay typically 10% from the measured ones, and within 25% four times in five, though small ones can be far off."}, "notes": ["The gradients are for atoms at rest. Vzz is the tensor's principal value of largest size. A coupling is the size of eQVzz/h, for the isotope's tabulated quadrupole moment Q (Stone, IAEA, INDC(NDS)-0833, 2021).", "Spin–orbit coupling is left out, which can move the gradients at and beside Sn. In our tests it moved some heavy elements' by next to nothing, and Bi's in Bi₂Se₃ by over half."], "caution": "Some of these results are doubtful; see the notes after them.", "structure": {"cell": {"a": 3.862, "c": 8.362}, "sites": [["Sr", "2g", 0, 0, 0.2417], ["Ag", "1c", 0.5, 0.5, 0], ["Sn", "1d", 0.5, 0.5, 0.5]], "relaxed_in": "r²SCAN", "starting_structure": "a calculated one from the Alexandria database"}, "values": {"sites": {"Sr": {"Vzz_1e21_V_per_m2": -2.32, "asymmetry": 0.0, "Vzz_axis": "along c", "isotope": "87Sr", "quadrupole_coupling_size_MHz": 17.1, "highest_NQR_line_MHz": 2.86}, "Ag": {"Vzz_1e21_V_per_m2": 3.16, "asymmetry": 0.0}, "Sn": {"Vzz_1e21_V_per_m2": -20.8, "asymmetry": 0.0}}}, "ground_state": {"method": "r²SCAN", "program": "dft", "energy_above_hull_meV_per_atom": 114, "magnetic_order": "none"}, "notes_on_the_results": {"notes": ["At Ag and Sn, a coarser mesh of k-points may change the gradient by up to a quarter, or by 0.04 × 10²¹ V/m² where it is small.", "The remaining notes are on the crystal's structure and ground state.", "Another structure of this formula, one built by analogy with a form of Ca₂AgSn, in space group Fm-3m, lies 49 meV per atom below the crystal."]}, "run_times": {"this_property": ["r²SCAN single point with electric field gradients (4 atoms, 7,938 k-points): 7 s on 16 vCPUs (AMD EPYC).", "r²SCAN single point with electric field gradients (4 atoms, 3,150 k-points): 37 s on 4 vCPUs (Intel Xeon).", "Together these used 4.3 vCPU-minutes."]}}